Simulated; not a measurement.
{"series": "Ions by the loss of iPr-fmd from Y(iPr-fmd)ₙ, in the gas", "what_changes": "the number of iPr-fmd ligands, n", "about": "These values are gathered from the members' own records, and the series may have further members that aren't given here. A pair of members is compared in the methods that have both. The methods disagree on it if two put it in opposite orders, each by more than any stated margin, and it's otherwise too close to tell if one is within that margin. Signs are counted likewise. A percentage is null where the mean size is within the margin. Agreement between methods doesn't show that they're right.", "quantities": [{"quantity": "the threshold at 0 K of dissociative attachment, with the electron on what is lost, in eV", "methods_and_checks": ["A threshold is the least energy that an electron has to bring for the parts at rest, with no barrier or resonance calculated, and a negative one means that the step gives out energy. Single points in PySCF, in a triple-zeta basis with diffuse functions (quadruple zeta for CCSD(T)), on ωB97X-D3(BJ) structures, with a shared spin–orbit shift and, unless the value is vertical, zero-point energy. A member may never have been made. Each ion has the lowest form that any start reached. Other isomers weren't searched for, and may lie lower. Thresholds of attachment aren't checked against measurements."], "members": [{"member": "e⁻ + Y(iPr-fmd) → Y + iPr-fmd⁻", "note": "One determinant may give only part of the spin–orbit lowering of the free Y, so thresholds that produce it may be too high.", "ωB97M-V": 2.61, "PBE0-D3(BJ)": 2.63, "r²SCAN-D4": 2.45, "B2GP-PLYP-D3(BJ)": 2.78}, {"member": "e⁻ + Y(iPr-fmd)2 → Y(iPr-fmd) + iPr-fmd⁻", "ωB97M-V": 2.66, "PBE0-D3(BJ)": 2.91, "r²SCAN-D4": 2.97, "B2GP-PLYP-D3(BJ)": 2.84}, {"member": "e⁻ + Y(iPr-fmd)3 → Y(iPr-fmd)2 + iPr-fmd⁻", "ωB97M-V": 3.46, "PBE0-D3(BJ)": 3.25, "r²SCAN-D4": 3.1, "B2GP-PLYP-D3(BJ)": 3.47}], "agreement": {"margin": 0.05, "all methods": {"on_each_member's_sign": {"agree": 3, "disagree": 0}, "on_each_pair's_order": {"agree": 2, "disagree": 0, "too_close_to_tell": 1}}, "PBE0-D3(BJ) against ωB97M-V": {"on_each_member's_sign": {"agree": 3, "disagree": 0}, "on_each_pair's_order": {"agree": 2, "disagree": 0, "too_close_to_tell": 1}, "mean_difference": 0.02, "mean_absolute_difference_as_percent_of_the_mean_size": 5.5, "mean_absolute_difference_in_changes_between_members_as_percent_of_their_mean_size": 54.1}, "r²SCAN-D4 against ωB97M-V": {"on_each_member's_sign": {"agree": 3, "disagree": 0}, "on_each_pair's_order": {"agree": 2, "disagree": 0, "too_close_to_tell": 1}, "mean_difference": -0.07, "mean_absolute_difference_as_percent_of_the_mean_size": 9.5, "mean_absolute_difference_in_changes_between_members_as_percent_of_their_mean_size": 78.8}, "B2GP-PLYP-D3(BJ) against ωB97M-V": {"on_each_member's_sign": {"agree": 3, "disagree": 0}, "on_each_pair's_order": {"agree": 2, "disagree": 0, "too_close_to_tell": 1}, "mean_difference": 0.12, "mean_absolute_difference_as_percent_of_the_mean_size": 4.1, "mean_absolute_difference_in_changes_between_members_as_percent_of_their_mean_size": 20.0}}}, {"quantity": "the threshold at 0 K of dissociative ionisation, in eV", "methods_and_checks": ["A threshold is the least energy that an electron has to bring for the parts at rest, with no barrier or resonance calculated, and a negative one means that the step gives out energy. Single points in PySCF, in a triple-zeta basis with diffuse functions (quadruple zeta for CCSD(T)), on ωB97X-D3(BJ) structures, with a shared spin–orbit shift and, unless the value is vertical, zero-point energy. A member may never have been made. Each ion has the lowest form that any start reached. Other isomers weren't searched for, and may lie lower. The check that follows covers only the members that are marked as within it. On 16 measured thresholds of dissociative ionisation (of halomethanes, three hydrides and three carbonyls), ωB97M-V is off by a mean of 0.25 eV (2.1%), which passes the limit of 3% that was set beforehand, as do its trends."], "members": [{"member": "e⁻ + Y(iPr-fmd) → Y⁺ + iPr-fmd + 2 e⁻", "note": "The methods disagree on the spin of Y⁺: the triplet is lower in PBE0-D3(BJ) and r²SCAN-D4, by up to 0.10 eV. The relaxed Y⁺ is taken as the singlet in every method. In ωB97M-V, Y⁺ is a mixture of spins (⟨S²⟩ is 0.51, against 0.00 for a pure singlet), and no energy is corrected for that.", "ωB97M-V": 10.75, "PBE0-D3(BJ)": 10.74, "r²SCAN-D4": 10.48, "B2GP-PLYP-D3(BJ)": 10.97}, {"member": "e⁻ + Y(iPr-fmd)2 → Y(iPr-fmd)⁺ + iPr-fmd + 2 e⁻", "ωB97M-V": 9.62, "PBE0-D3(BJ)": 9.52, "r²SCAN-D4": 9.41, "B2GP-PLYP-D3(BJ)": 9.81}, {"member": "e⁻ + Y(iPr-fmd)3 → Y(iPr-fmd)2⁺ + iPr-fmd + 2 e⁻", "ωB97M-V": 9.34, "PBE0-D3(BJ)": 9.08, "r²SCAN-D4": 9.02, "B2GP-PLYP-D3(BJ)": 9.46}], "agreement": {"margin": 0.05, "all methods": {"on_each_member's_sign": {"agree": 3, "disagree": 0}, "on_each_pair's_order": {"agree": 3, "disagree": 0}}, "PBE0-D3(BJ) against ωB97M-V": {"on_each_member's_sign": {"agree": 3, "disagree": 0}, "on_each_pair's_order": {"agree": 3, "disagree": 0}, "mean_difference": -0.123, "mean_absolute_difference_as_percent_of_the_mean_size": 1.2, "mean_absolute_difference_in_changes_between_members_as_percent_of_their_mean_size": 17.7}, "r²SCAN-D4 against ωB97M-V": {"on_each_member's_sign": {"agree": 3, "disagree": 0}, "on_each_pair's_order": {"agree": 3, "disagree": 0}, "mean_difference": -0.267, "mean_absolute_difference_as_percent_of_the_mean_size": 2.7, "mean_absolute_difference_in_changes_between_members_as_percent_of_their_mean_size": 7.8}, "B2GP-PLYP-D3(BJ) against ωB97M-V": {"on_each_member's_sign": {"agree": 3, "disagree": 0}, "on_each_pair's_order": {"agree": 3, "disagree": 0}, "mean_difference": 0.177, "mean_absolute_difference_as_percent_of_the_mean_size": 1.8, "mean_absolute_difference_in_changes_between_members_as_percent_of_their_mean_size": 7.1}}}]}